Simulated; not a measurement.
{"material": "amorphous Zn₅₆Si₂₄Sn₂₀ oxide", "family": "amorphous oxide semiconductors", "design": {"base": "Zn", "second": "Si", "second_percent": 24, "third": "Sn", "third_percent": 20, "fourth": null, "fourth_percent": 0}, "nominal_atomic_percent": {"O": 59.02, "Si": 9.84, "Sn": 8.2, "Zn": 22.95}, "method": "One cell of this glass, which learned potentials quenched from the melt and DFT then relaxed. One cell's values scatter about the glass's. Springs kept the hot anions from pairing. So fast a quench leaves more disorder than a real glass has, and the composition may really crystallise or unmix. VASP then calculated the cells in r²SCAN+rVV10 at one k-point, without spin. A cell counts as relaxed if no force is over 0.15 eV/Å. A learned potential proposes how the ions follow a strain or a field, and directions in which it slides are pinned. That can leave one cell's modulus a fifth too high. The moduli are Voigt's averages, an upper bound. Neighbours are counted within 1.32 times the cation's usual distance to its three nearest anions, and their means are over the cations. The mean bond length averages each kind of bond's median. The formation energy is from the elements' crystals and molecules, whose runs had their own cutoff and k-meshes, with no correction. The electrons' responses are plain r²SCAN's. ε∞ is from our DFT code, by perturbation theory on a 3×3×3 mesh, with the cells as VASP had relaxed them. The ions' part of κ is VASP's, with Born charges from a finite field at one k-point. The spectrum is VASP's, of independent electrons on a 3×3×3 mesh, with the empty bands raised by HSE06's shift. Tauc's line is fitted where α is 30,000 to 200,000 per cm, and no gap is given where it ends well below the cells' lowest transitions. The index is at 633 nm, from our DFT code's ε∞, with that spectrum's dispersion.", "check_against_measurements": {"summary": "Against measurements on dense films and bulk glasses of oxides and oxynitrides, this method's mean error, and its root-mean-square error in a change, were: density 1% low and 5% (45 cases); Young's modulus 18% low and 21% (29 cases); index 1% high and 3% (34 cases); dielectric constant κ 3% low and 37% (76 cases); Tauc gap 13% low and 23% (31 cases, and 1 with no value). Over amorphous materials of all sorts, they were 1% high and 2% for 50 bond lengths, and 1% high and 13% for 53 coordination numbers. No formation energy or thermal conductivity was compared. Those cases had ε∞ from VASP's finite field at one k-point, so the index and κ with our DFT code's ε∞ haven't been compared with measurements.", "properties": {"density": {"bar": "met", "least_change_taken_as_resolved": "12%"}, "Young's modulus": {"bar": "missed, with an error in a change of 21% (23% among films), against a bar of 11% and 64% for predicting no change", "least_change_taken_as_resolved": "26%"}, "refractive index": {"bar": "missed, with an error in a change of 4.1% among films, against a bar of 3.5% and 19% for predicting no change", "least_change_taken_as_resolved": "7%"}, "dielectric constant κ": {"bar": "missed, with an error in a change of 37% (45% among films), against a bar of 15% and 90% for predicting no change", "least_change_taken_as_resolved": "57%"}, "mean bond length": {"bar": "missed, with an error in a change of 2.7% among films, against a bar of 2% and 22% for predicting no change", "least_change_taken_as_resolved": "4%"}, "mean coordination number": {"bar": "missed, with an error in a change of 13% (15% among films), against a bar of 10% and 69% for predicting no change", "least_change_taken_as_resolved": "17%"}}}, "atoms_in_the_cell": {"O": 59, "Si": 10, "Sn": 8, "Zn": 23}, "density_g_per_cm3": 5.061, "youngs_modulus_gpa": 94.015, "mean_coordination": 4.561, "mean_bond_length_angstrom": 1.937, "formation_energy_ev_per_atom": -2.019, "static_dielectric_constant": 11.007, "refractive_index": 1.92, "bulk_modulus_gpa": 104.938, "shear_modulus_gpa": 34.803, "electronic_dielectric_constant": 3.569, "hse06_gap_between_levels_at_gamma_ev": 2.986, "failures": [], "structure_from_the_learned_potential": {"cubic_cell_side_angstrom": 10.683, "positions_angstrom": {"O": [[4.314, 7.619, 6.897], [10.065, 1.13, 7.014], [6.998, 7.617, 6.708], [9.071, 3.095, 9.02], [2.19, 10.15, 5.636], [4.536, 4.499, 0.532], [3.536, 3.188, 2.673], [9.515, 9.016, 6.079], [3.477, 7.57, 10.468], [2.812, 1.467, 7.377], [4.583, 5.243, 4.642], [2.053, 6.151, 4.637], [0.629, 7.533, 0.69], [4.648, 0.01, 6.178], [0.316, 1.042, 10.172], [3.317, 5.836, 2.356], [8.363, 1.351, 4.767], [0.207, 1.353, 4.644], [6.014, 2.812, 5.719], [8.996, 8.688, 3.018], [4.066, 4.358, 8.149], [10.276, 5.349, 10.134], [5.943, 8.623, 1.637], [1.513, 1.598, 1.996], [5.406, 1.804, 8.425], [2.724, 9.641, 8.562], [1.786, 6.346, 8.969], [10.162, 6.597, 4.671], [10.274, 5.705, 7.511], [5.444, 9.705, 9.326], [3.753, 1.638, 10.536], [0.297, 3.931, 3.228], [7.114, 10.482, 7.077], [7.161, 6.753, 4.265], [9.414, 5.975, 1.893], [1.947, 10.103, 0.684], [7.675, 0.149, 2.03], [9.041, 2.813, 1.096], [0.005, 8.942, 8.963], [4.058, 7.748, 4.064], [1.127, 3.777, 8.542], [8.399, 7.193, 8.828], [5.969, 1.398, 3.529], [3.908, 10.412, 2.657], [1.099, 8.426, 3.789], [3.219, 1.686, 4.683], [10.232, 10.585, 1.72], [6.641, 9.612, 4.554], [7.098, 5.085, 7.595], [5.725, 6.856, 8.925], [1.623, 3.701, 5.577], [1.882, 4.357, 0.83], [6.905, 3.953, 2.79], [8.189, 0.897, 10.047], [9.416, 3.476, 5.855], [7.018, 6.463, 0.505], [1.127, 7.778, 6.467], [8.736, 8.885, 0.404], [6.816, 3.191, 10.428]], "Si": [[3.51, 6.228, 3.927], [0.933, 7.284, 4.959], [0.817, 0.567, 0.956], [8.859, 9.756, 1.797], [8.304, 2.539, 10.339], [0.533, 5.265, 8.766], [3.201, 0.728, 5.948], [3.316, 4.379, 1.583], [7.084, 6.641, 8.032], [9.665, 1.895, 5.604]], "Sn": [[9.0, 6.852, 0.084], [5.865, 10.196, 2.777], [6.502, 0.887, 5.516], [1.704, 8.678, 10.013], [1.637, 2.615, 3.868], [5.484, 7.961, 10.583], [3.912, 0.522, 8.931], [8.178, 8.299, 4.881]], "Zn": [[2.566, 3.531, 7.188], [0.083, 2.142, 8.573], [3.456, 1.301, 1.699], [8.842, 4.28, 7.51], [5.305, 3.441, 3.984], [10.572, 7.48, 2.546], [6.461, 4.647, 0.983], [5.499, 6.917, 5.356], [5.634, 3.72, 7.27], [10.077, 7.741, 7.533], [9.581, 10.306, 9.659], [7.929, 5.556, 3.066], [4.837, 3.178, 9.807], [2.762, 8.666, 6.834], [0.244, 10.312, 5.855], [7.838, 2.143, 2.754], [2.834, 9.235, 3.629], [0.029, 4.719, 5.053], [5.663, 9.106, 7.266], [6.859, 0.557, 8.781], [2.023, 6.193, 0.349], [10.507, 4.168, 1.373], [3.79, 6.286, 8.298]]}}, "structure_relaxed_by_dft": {"cubic_cell_side_angstrom": 10.647, "positions_angstrom": {"O": [[4.315, 7.58, 6.862], [10.043, 1.124, 6.983], [6.991, 7.583, 6.685], [9.038, 3.073, 8.977], [2.194, 10.115, 5.596], [4.525, 4.509, 0.533], [3.53, 3.174, 2.662], [9.467, 8.995, 6.062], [3.463, 7.548, 10.463], [2.782, 1.459, 7.364], [4.529, 5.209, 4.624], [1.997, 6.143, 4.623], [0.612, 7.511, 0.671], [4.637, 0.012, 6.188], [0.336, 1.047, 10.125], [3.247, 5.809, 2.347], [8.342, 1.321, 4.731], [0.222, 1.344, 4.611], [6.011, 2.8, 5.709], [8.946, 8.661, 2.997], [4.06, 4.344, 8.13], [10.234, 5.329, 10.083], [5.952, 8.576, 1.651], [1.513, 1.593, 2.0], [5.385, 1.799, 8.386], [2.727, 9.6, 8.523], [1.779, 6.353, 8.928], [10.071, 6.602, 4.685], [10.244, 5.681, 7.458], [5.428, 9.675, 9.313], [3.724, 1.649, 10.499], [0.311, 3.943, 3.212], [7.116, 10.449, 7.068], [7.121, 6.704, 4.242], [9.4, 5.958, 1.891], [1.949, 10.064, 0.681], [7.63, 0.163, 2.012], [9.026, 2.803, 1.095], [0.011, 8.919, 8.92], [4.019, 7.722, 4.042], [1.141, 3.772, 8.513], [8.381, 7.171, 8.802], [5.929, 1.383, 3.533], [3.893, 10.359, 2.641], [1.059, 8.422, 3.779], [3.228, 1.694, 4.673], [10.193, 10.554, 1.704], [6.613, 9.557, 4.556], [7.079, 5.059, 7.577], [5.704, 6.836, 8.899], [1.61, 3.686, 5.563], [1.872, 4.319, 0.796], [6.888, 3.923, 2.79], [8.168, 0.885, 10.028], [9.367, 3.461, 5.805], [7.008, 6.431, 0.499], [1.112, 7.784, 6.456], [8.697, 8.862, 0.384], [6.786, 3.166, 10.398]], "Si": [[3.461, 6.205, 3.915], [0.888, 7.286, 4.955], [0.821, 0.57, 0.951], [8.814, 9.733, 1.778], [8.279, 2.526, 10.306], [0.537, 5.257, 8.725], [3.194, 0.732, 5.935], [3.297, 4.355, 1.568], [7.064, 6.615, 8.011], [9.637, 1.88, 5.569]], "Sn": [[8.986, 6.838, 0.091], [5.844, 10.145, 2.787], [6.489, 0.877, 5.508], [1.701, 8.645, 9.967], [1.639, 2.615, 3.848], [5.468, 7.928, 10.562], [3.898, 0.521, 8.904], [8.158, 8.236, 4.86]], "Zn": [[2.575, 3.524, 7.159], [0.105, 2.134, 8.529], [3.466, 1.293, 1.697], [8.819, 4.254, 7.471], [5.284, 3.411, 3.975], [10.54, 7.477, 2.519], [6.448, 4.625, 0.991], [5.479, 6.874, 5.333], [5.633, 3.706, 7.259], [10.008, 7.721, 7.515], [9.554, 10.276, 9.611], [7.918, 5.521, 3.049], [4.812, 3.184, 9.768], [2.77, 8.629, 6.798], [0.248, 10.257, 5.834], [7.825, 2.127, 2.747], [2.8, 9.226, 3.642], [0.023, 4.718, 5.034], [5.661, 9.071, 7.245], [6.831, 0.554, 8.772], [2.024, 6.175, 0.364], [10.488, 4.153, 1.35], [3.775, 6.264, 8.273]]}}, "run_times": ["r²SCAN response to a field in our DFT code, 4 runs (100 atoms): 25 to 33 s each on one H100."]}